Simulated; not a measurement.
{"material": "amorphous Sn₅₅Ga₂₁In₁₉Zn₅ oxide", "family": "amorphous oxide semiconductors", "design": {"base": "Sn", "second": "Zn", "second_percent": 5, "third": "Ga", "third_percent": 21, "fourth": "In", "fourth_percent": 19}, "nominal_atomic_percent": {"Ga": 7.64, "In": 6.91, "O": 63.64, "Sn": 20.0, "Zn": 1.82}, "method": "One cell of this glass, which learned potentials quenched from the melt and DFT then relaxed. One cell's values scatter about the glass's. Springs kept the hot anions from pairing. So fast a quench leaves more disorder than a real glass has, and the composition may really crystallise or unmix. VASP then calculated the cells in r²SCAN+rVV10 at one k-point, without spin. A cell counts as relaxed if no force is over 0.15 eV/Å. A learned potential proposes how the ions follow a strain or a field, and directions in which it slides are pinned. That can leave one cell's modulus a fifth too high. The moduli are Voigt's averages, an upper bound. Neighbours are counted within 1.32 times the cation's usual distance to its three nearest anions, and their means are over the cations. The mean bond length averages each kind of bond's median. The formation energy is from the elements' crystals and molecules, whose runs had their own cutoff and k-meshes, with no correction. The electrons' responses are plain r²SCAN's. ε∞ is from our DFT code, by perturbation theory on a 3×3×3 mesh, with the cells as VASP had relaxed them. The ions' part of κ is VASP's, with Born charges from a finite field at one k-point. The spectrum is VASP's, of independent electrons on a 3×3×3 mesh, with the empty bands raised by HSE06's shift. Tauc's line is fitted where α is 30,000 to 200,000 per cm, and no gap is given where it ends well below the cells' lowest transitions. The index is at 633 nm, from our DFT code's ε∞, with that spectrum's dispersion.", "check_against_measurements": {"summary": "Against measurements on dense films and bulk glasses of oxides and oxynitrides, this method's mean error, and its root-mean-square error in a change, were: density 1% low and 5% (45 cases); Young's modulus 18% low and 21% (29 cases); index 1% high and 3% (34 cases); dielectric constant κ 3% low and 37% (76 cases); Tauc gap 13% low and 23% (31 cases, and 1 with no value). Over amorphous materials of all sorts, they were 1% high and 2% for 50 bond lengths, and 1% high and 13% for 53 coordination numbers. No formation energy or thermal conductivity was compared. Those cases had ε∞ from VASP's finite field at one k-point, so the index and κ with our DFT code's ε∞ haven't been compared with measurements.", "properties": {"density": {"bar": "met", "least_change_taken_as_resolved": "12%"}, "Young's modulus": {"bar": "missed, with an error in a change of 21% (23% among films), against a bar of 11% and 64% for predicting no change", "least_change_taken_as_resolved": "26%"}, "refractive index": {"bar": "missed, with an error in a change of 4.1% among films, against a bar of 3.5% and 19% for predicting no change", "least_change_taken_as_resolved": "7%"}, "dielectric constant κ": {"bar": "missed, with an error in a change of 37% (45% among films), against a bar of 15% and 90% for predicting no change", "least_change_taken_as_resolved": "57%"}, "mean bond length": {"bar": "missed, with an error in a change of 2.7% among films, against a bar of 2% and 22% for predicting no change", "least_change_taken_as_resolved": "4%"}, "mean coordination number": {"bar": "missed, with an error in a change of 13% (15% among films), against a bar of 10% and 69% for predicting no change", "least_change_taken_as_resolved": "17%"}}}, "atoms_in_the_cell": {"Ga": 7, "In": 7, "O": 63, "Sn": 20, "Zn": 2}, "density_g_per_cm3": 6.371, "youngs_modulus_gpa": 132.602, "mean_coordination": 5.417, "mean_bond_length_angstrom": 2.048, "formation_energy_ev_per_atom": -1.793, "static_dielectric_constant": 12.766, "refractive_index": 2.105, "bulk_modulus_gpa": 111.656, "shear_modulus_gpa": 50.92, "electronic_dielectric_constant": 4.217, "hse06_gap_between_levels_at_gamma_ev": 2.536, "failures": [], "structure_from_the_learned_potential": {"cubic_cell_side_angstrom": 10.802, "positions_angstrom": {"Ga": [[10.447, 7.791, 1.761], [8.819, 4.717, 2.348], [2.953, 7.794, 6.375], [6.832, 4.268, 8.496], [0.077, 5.878, 7.371], [6.045, 7.272, 6.44], [0.566, 0.343, 9.571]], "In": [[9.053, 7.705, 4.945], [1.036, 5.943, 4.214], [2.874, 8.423, 3.146], [3.15, 3.985, 5.602], [9.571, 2.378, 0.468], [3.018, 0.927, 7.518], [6.078, 3.42, 1.944]], "O": [[9.995, 1.824, 5.583], [2.839, 4.444, 10.705], [10.432, 3.635, 2.088], [3.734, 1.973, 4.871], [3.208, 0.711, 1.088], [1.915, 8.599, 5.038], [7.824, 8.189, 10.384], [5.24, 6.157, 0.689], [9.356, 1.208, 3.04], [6.453, 0.457, 4.09], [7.093, 7.508, 7.991], [7.639, 1.301, 6.262], [1.049, 0.198, 7.502], [4.411, 6.994, 7.145], [9.4, 9.084, 6.708], [8.142, 0.709, 0.192], [9.017, 6.279, 1.36], [0.151, 0.827, 0.585], [2.828, 7.079, 9.733], [6.025, 9.091, 6.073], [4.486, 0.417, 9.297], [6.53, 8.608, 2.228], [10.344, 4.028, 7.401], [1.338, 3.904, 4.456], [9.072, 4.356, 4.182], [9.957, 6.914, 8.688], [2.481, 2.932, 7.293], [3.997, 2.957, 2.221], [7.945, 9.276, 4.294], [3.676, 8.316, 1.2], [7.161, 10.359, 8.599], [1.303, 7.969, 7.456], [1.114, 9.071, 2.123], [5.321, 5.245, 8.815], [6.782, 5.224, 2.931], [5.3, 3.955, 5.823], [9.394, 9.353, 1.745], [4.781, 7.651, 4.002], [5.074, 8.604, 9.496], [2.034, 1.927, 9.656], [10.492, 4.066, 10.196], [5.421, 2.668, 10.748], [7.739, 4.127, 6.847], [2.042, 9.859, 9.927], [3.976, 10.22, 3.525], [6.744, 2.863, 3.929], [10.312, 9.505, 9.4], [5.084, 0.998, 7.02], [10.435, 10.096, 4.537], [5.814, 10.587, 0.582], [7.464, 2.551, 8.838], [1.276, 1.293, 3.274], [0.385, 7.058, 0.212], [7.692, 5.425, 9.714], [10.25, 1.808, 8.85], [10.326, 7.072, 3.401], [1.582, 5.295, 8.275], [10.454, 6.469, 5.783], [7.967, 3.539, 1.144], [3.466, 9.607, 7.113], [7.261, 6.554, 5.302], [2.597, 6.014, 5.592], [2.387, 6.373, 2.543]], "Sn": [[5.326, 9.848, 7.804], [9.572, 5.803, 10.336], [8.592, 0.332, 4.745], [1.116, 8.132, 9.455], [7.145, 4.588, 4.914], [8.603, 8.795, 8.537], [0.039, 10.701, 2.406], [6.465, 1.118, 9.904], [0.99, 3.393, 8.685], [5.851, 9.373, 4.011], [3.94, 9.853, 10.792], [6.191, 6.893, 9.794], [5.743, 1.889, 5.394], [8.996, 2.488, 7.282], [3.173, 6.289, 0.722], [3.273, 1.226, 3.087], [0.569, 9.546, 6.253], [10.594, 2.796, 3.9], [7.597, 9.676, 0.96], [3.415, 2.577, 0.234]], "Zn": [[5.822, 6.824, 2.483], [3.475, 5.716, 8.411]]}}, "structure_relaxed_by_dft": {"cubic_cell_side_angstrom": 10.779, "positions_angstrom": {"Ga": [[10.416, 7.763, 1.742], [8.815, 4.731, 2.349], [2.942, 7.782, 6.364], [6.806, 4.25, 8.465], [0.065, 5.868, 7.352], [6.03, 7.257, 6.41], [0.568, 0.339, 9.552]], "In": [[9.037, 7.7, 4.916], [1.026, 5.917, 4.2], [2.867, 8.393, 3.146], [3.154, 3.983, 5.596], [9.544, 2.366, 0.483], [3.021, 0.938, 7.508], [6.065, 3.442, 1.926]], "O": [[9.978, 1.812, 5.569], [2.813, 4.417, 10.684], [10.433, 3.641, 2.082], [3.728, 1.969, 4.872], [3.193, 0.709, 1.093], [1.904, 8.597, 5.023], [7.797, 8.168, 10.37], [5.219, 6.11, 0.697], [9.333, 1.21, 3.016], [6.429, 0.469, 4.062], [7.07, 7.49, 7.972], [7.627, 1.285, 6.25], [1.052, 0.21, 7.481], [4.402, 6.983, 7.135], [9.373, 9.091, 6.694], [8.124, 0.711, 0.203], [8.978, 6.287, 1.335], [0.161, 0.827, 0.59], [2.838, 7.068, 9.714], [6.021, 9.087, 6.058], [4.475, 0.423, 9.28], [6.497, 8.587, 2.221], [10.327, 4.015, 7.372], [1.345, 3.883, 4.461], [9.07, 4.343, 4.187], [9.909, 6.907, 8.664], [2.496, 2.947, 7.297], [3.991, 2.957, 2.217], [7.92, 9.26, 4.264], [3.673, 8.283, 1.207], [7.156, 10.338, 8.586], [1.294, 7.962, 7.445], [1.115, 9.031, 2.105], [5.292, 5.221, 8.802], [6.783, 5.225, 2.929], [5.299, 3.959, 5.814], [9.375, 9.334, 1.731], [4.77, 7.627, 4.018], [5.068, 8.592, 9.479], [2.027, 1.913, 9.633], [10.456, 4.042, 10.171], [5.409, 2.671, 10.711], [7.734, 4.11, 6.825], [2.046, 9.833, 9.91], [3.964, 10.198, 3.513], [6.732, 2.862, 3.909], [10.291, 9.477, 9.392], [5.09, 1.01, 7.017], [10.408, 10.063, 4.511], [5.791, 10.576, 0.601], [7.449, 2.536, 8.817], [1.278, 1.282, 3.279], [0.405, 7.012, 0.204], [7.667, 5.409, 9.684], [10.217, 1.792, 8.828], [10.282, 7.017, 3.373], [1.563, 5.297, 8.283], [10.439, 6.483, 5.764], [7.955, 3.542, 1.142], [3.464, 9.601, 7.083], [7.26, 6.543, 5.284], [2.578, 6.001, 5.593], [2.387, 6.335, 2.55]], "Sn": [[5.321, 9.831, 7.787], [9.543, 5.78, 10.302], [8.569, 0.334, 4.717], [1.12, 8.111, 9.439], [7.142, 4.58, 4.902], [8.584, 8.768, 8.523], [0.048, 10.668, 2.398], [6.456, 1.112, 9.883], [0.988, 3.39, 8.673], [5.831, 9.358, 4.004], [3.935, 9.827, 0.001], [6.165, 6.87, 9.778], [5.739, 1.891, 5.385], [8.982, 2.477, 7.268], [3.149, 6.261, 0.721], [3.269, 1.228, 3.087], [0.562, 9.537, 6.236], [10.577, 2.788, 3.891], [7.574, 9.656, 0.964], [3.413, 2.561, 0.229]], "Zn": [[5.798, 6.805, 2.486], [3.459, 5.698, 8.384]]}}, "run_times": ["r²SCAN response to a field in our DFT code, 4 runs (99 to 102 atoms): 27 to 33 s each on one H100."]}